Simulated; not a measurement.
{"formula": "CaMgSi2O6", "space_group": "C2/c", "property": "the elastic constants, and the bulk, shear and Young's moduli", "method": {"name": "small strains, starting from the crystal as relaxed in rev-vdW-DF2", "program": "VASP 6.6.1", "run_in": "rev-vdW-DF2", "as_run": ["VASP strained the relaxed crystal, in rev-vdW-DF2."], "in_general": "The cell is strained slightly along each independent direction, its atoms are relaxed, and the elastic constants are read from the stresses, in the ground state's own method and magnetic order. The moduli are Hill's means for a dense polycrystal at 0 K. They say how a perfect crystal gives at first, and nothing of when it yields or breaks. Our DFT code, VASP or ABINIT gives the forces and stresses, and our own scripts fit the constants to them. Outside our DFT code they also relax the atoms, and they correct VASP's stress for its cutoff."}, "notes": ["VASP strained the relaxed crystal, in rev-vdW-DF2."], "values": {"bulk_modulus_in_GPa": 111, "shear_modulus_in_GPa": 70, "Young's_modulus_in_GPa": 172}, "structure": {"cell": {"a": 9.8, "b": 8.917, "c": 5.276, "beta": 105.69}, "sites": [["Ca", "4e", 0, 0.1976, 0.25], ["Mg", "4e", 0, 0.5912, 0.25], ["Si", "8f", 0.2137, 0.0943, 0.7701], ["O", "8f", 0.1152, 0.4113, 0.1422], ["O", "8f", 0.1378, 0.2515, 0.6755], ["O", "8f", 0.1484, 0.0206, 0.0072]], "relaxed_in": "rev-vdW-DF2", "starting_structure": "a measured one from the Crystallography Open Database"}, "notes_on_the_results": {"notes": ["Elastic constants in GPa (atoms relaxed under strains of about 1%, x along a and y in the plane of a and b): C₁₁ = 208, C₁₂ = 73.5, C₁₃ = 57.6, C₂₂ = 173, C₂₃ = 61.3, C₃₃ = 260, C₄₄ = 78.7, C₅₅ = 54.7, C₆₆ = 74.2, C₁₅ = 18.4, C₂₅ = 9.7, C₃₅ = 20.8, C₄₆ = 4.4.", "A polycrystal, by Hill's mean: bulk modulus 111 GPa, shear modulus 69.5 GPa, Young's modulus 172 GPa, Poisson's ratio 0.24."]}, "run_times": {"this_calculation": ["The learned potential PET-OMat, finite-difference Hessian to precondition DFT's relaxation, 9 runs (20 atoms): 12 to 15 s each on 4 vCPUs (AMD EPYC), summing to 2.0 min.", "VASP, rev-vdW-DF2 relaxation in a fixed cell for the elastic constants, 9 runs (20 atoms, 90 k-points): from 3.2 min (3 steps) to 8.6 min (4 steps) on 32 vCPUs, summing to 44 min.", "Together these used 24 vCPU-hours."]}}